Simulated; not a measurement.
{"series": "XPS lines: P in place of the X (X is the site's own atom), at the dangling bond that H127 leaves in a stack of SiO₂ on Si(110), and in stacks of the same bonding, by the channel's share of Ge", "what_changes": "the channel's share of Ge. The atom with the hole differs too, as each member says", "about": "These values are gathered from the members' own records, and the series may have further members that aren't given here. A pair of members is compared in the methods that have both. The methods disagree on it if two put it in opposite orders, each by more than any stated margin, and it's otherwise too close to tell if one is within that margin. Signs are counted likewise. A percentage is null where the mean size is within the margin. Agreement between methods doesn't show that they're right.", "quantities": [{"quantity": "the change that the defect makes in an atom's O 1s binding energy, in eV, with the defect in charge 0", "methods_and_checks": [{"for": ["0%: a dangling bond on Si, backed by three O, with P in place of the Si (built at H127 and Si126), 4.3 Å into the amorphous SiO₂ from interface 2: O172, bonded to the added P, with bonds to one P and one Si", "0%: a dangling bond on Si, backed by three O, with P in place of the Si (built at H127 and Si126), 4.3 Å into the amorphous SiO₂ from interface 2: O208, bonded to the added P, with bonds to one P and one Si"], "about": "XPS binding energies by ΔSCF in VASP 6.6.1, with plane waves to 420 eV and PAW potentials, in the screened hybrid HSE06, the meta-GGA r²SCAN and the GGA PBEsol, each self-consistent. A binding energy is the total energy with one core electron taken from one atom, less the ground state's, with the atoms held. The valence electrons relax about the hole. The hole is spherical and has no spin, and the other core electrons are frozen, so there are no multiplets, spin–orbit splittings, satellites or widths. The structures were relaxed beforehand in our DFT code's HSE06. The runs have the one k-point (¼, ¼, ¼). The electron leaves the cell, and the hole's periodic images are removed by this study's own solution of Komsa and Pasquarello's model, with the layers' calculated optical permittivities. That leaves a lone hole at its nearest interface, with the thick layer on each side going on for ever, and with any layer of under 8.5 Å between them as it is. No layer has free carriers. The defect has the lowest form that a search found near its site, from starts that were built by rule or proposed by learned potentials. It's named as it was built, and its bonds show what it became. Only a few of the added and near atoms have a hole. Most near ones were picked for a bond to an added atom or for the largest change of their potential in our DFT code, so they aren't typical. Each charge has the spin that a search for lower electronic states found in our DFT code, and keeps it with the hole. Of the charges that stayed at the defect, those given are up to three that HSE06 has lowest as the Fermi level crosses the gap of Si, with the one at its top, and the neutral one of a bare O vacancy. None under −4 was tried, and those over +4 only for some impurities and added protons. The defect's own images are removed by that model too, with static permittivities, and its cell is lined up with the clean stack at the far atoms. Each binding energy is calculated as a difference from the same line in a gas, and put on an absolute scale by the measured O 1s at 539.9 eV in H₂O (as given in Huang, J. Chem. Theory Comput., 20, 7990, 2024). A shift uses no measured value. The valence edge of Si is its bulk's, at the layer's middle in the clean stack, in each functional's own bands, and a crystal's includes spin–orbit coupling. Its distance from this cell's last filled level is our DFT code's, with r²SCAN's for PBEsol. A measurement from the Fermi level is higher by that level's height over the edge. Against measurements, this study's HSE06 values (r²SCAN's at metals) were off on average by 0.32 eV (28.4%) in 55 shifts of atoms at interfaces or defects (with the right sign in 50 of the 51 of 0.3 eV or more), 0.33 eV (12.1%) in 16 shifts between layers (with the right sign in 16 of the 16 of 0.3 eV or more) and 0.42 eV (42% of a typical shift of 1 eV) in 38 lines counted from another element's or from a metal's Fermi level. Our marks are 25% with nine right signs in ten for each of the first two groups, and 0.5 eV for the third. By those, the first misses. Without GeO₂'s values, whose miss led us to change Ge's PAW file, the first group was 0.29 eV (26.6%) off, and the first misses. 49 more measured values have no calculated one. A measured peak's assignment to a bonding is itself often inferred, and some were measured on another shell, as Ga's and Ge's 3d. Of the shifts in the first two groups, O's 12 were 0.50 eV (32.1%) off. As a test of the frozen core, HSE06's shifts between gas molecules were set against all-electron ΔSCF in PySCF: O 1s was, on average over 15 shifts, 0.02 eV (1%) off. Each value is one atom's, in one small model, and atoms of one bonding differ by a few tenths of an eV in a glass. The core is frozen but for the hole."}, {"for": ["25%: a dangling bond on Si, backed by three O, with P in place of the Si (built at H127 and Si126), 4.3 Å into the amorphous SiO₂ from interface 2: O172, bonded to the added P, with bonds to one P and one Si", "25%: a dangling bond on Si, backed by three O, with P in place of the Si (built at H127 and Si126), 4.3 Å into the amorphous SiO₂ from interface 2: O208, bonded to the added P, with bonds to one P and one Si"], "about": "XPS binding energies by ΔSCF in VASP 6.6.1, with plane waves to 420 eV and PAW potentials, in the screened hybrid HSE06, the meta-GGA r²SCAN and the GGA PBEsol, each self-consistent. A binding energy is the total energy with one core electron taken from one atom, less the ground state's, with the atoms held. The valence electrons relax about the hole. The hole is spherical and has no spin, and the other core electrons are frozen, so there are no multiplets, spin–orbit splittings, satellites or widths. The structures were relaxed beforehand in our DFT code's HSE06. The runs have the one k-point (¼, ¼, ¼). The electron leaves the cell, and the hole's periodic images are removed by this study's own solution of Komsa and Pasquarello's model, with the layers' calculated optical permittivities. That leaves a lone hole at its nearest interface, with the thick layer on each side going on for ever, and with any layer of under 8.5 Å between them as it is. No layer has free carriers. The defect has the lowest form that a search found near its site, from starts that were built by rule or proposed by learned potentials. It's named as it was built, and its bonds show what it became. Only a few of the added and near atoms have a hole. Most near ones were picked for a bond to an added atom or for the largest change of their potential in our DFT code, so they aren't typical. Each charge has the spin that a search for lower electronic states found in our DFT code, and keeps it with the hole. Of the charges that stayed at the defect, those given are up to three that HSE06 has lowest as the Fermi level crosses the gap of Si₀.₇₅Ge₀.₂₅, with the one at its top, and the neutral one of a bare O vacancy. None under −4 was tried, and those over +4 only for some impurities and added protons. The defect's own images are removed by that model too, with static permittivities, and its cell is lined up with the clean stack at the far atoms. Each binding energy is calculated as a difference from the same line in a gas, and put on an absolute scale by the measured O 1s at 539.9 eV in H₂O (as given in Huang, J. Chem. Theory Comput., 20, 7990, 2024). A shift uses no measured value. The valence edge of Si₀.₇₅Ge₀.₂₅ is its bulk's, at the layer's middle in the clean stack, in each functional's own bands, and a crystal's includes spin–orbit coupling. Its distance from this cell's last filled level is our DFT code's, with r²SCAN's for PBEsol. A measurement from the Fermi level is higher by that level's height over the edge. Against measurements, this study's HSE06 values (r²SCAN's at metals) were off on average by 0.32 eV (28.4%) in 55 shifts of atoms at interfaces or defects (with the right sign in 50 of the 51 of 0.3 eV or more), 0.33 eV (12.1%) in 16 shifts between layers (with the right sign in 16 of the 16 of 0.3 eV or more) and 0.42 eV (42% of a typical shift of 1 eV) in 38 lines counted from another element's or from a metal's Fermi level. Our marks are 25% with nine right signs in ten for each of the first two groups, and 0.5 eV for the third. By those, the first misses. Without GeO₂'s values, whose miss led us to change Ge's PAW file, the first group was 0.29 eV (26.6%) off, and the first misses. 49 more measured values have no calculated one. A measured peak's assignment to a bonding is itself often inferred, and some were measured on another shell, as Ga's and Ge's 3d. Of the shifts in the first two groups, O's 12 were 0.50 eV (32.1%) off. As a test of the frozen core, HSE06's shifts between gas molecules were set against all-electron ΔSCF in PySCF: O 1s was, on average over 15 shifts, 0.02 eV (1%) off. Each value is one atom's, in one small model, and atoms of one bonding differ by a few tenths of an eV in a glass. The core is frozen but for the hole."}], "members": [{"member": "0%: a dangling bond on Si, backed by three O, with P in place of the Si (built at H127 and Si126), 4.3 Å into the amorphous SiO₂ from interface 2: O172, bonded to the added P, with bonds to one P and one Si", "HSE06": -0.01, "r²SCAN": 0.0, "PBEsol": 0.01}, {"member": "0%: a dangling bond on Si, backed by three O, with P in place of the Si (built at H127 and Si126), 4.3 Å into the amorphous SiO₂ from interface 2: O208, bonded to the added P, with bonds to one P and one Si", "HSE06": 0.02, "r²SCAN": 0.04, "PBEsol": 0.04}, {"member": "25%: a dangling bond on Si, backed by three O, with P in place of the Si (built at H127 and Si126), 4.3 Å into the amorphous SiO₂ from interface 2: O172, bonded to the added P, with bonds to one P and one Si", "HSE06": 0.0, "r²SCAN": 0.01, "PBEsol": 0.02}, {"member": "25%: a dangling bond on Si, backed by three O, with P in place of the Si (built at H127 and Si126), 4.3 Å into the amorphous SiO₂ from interface 2: O208, bonded to the added P, with bonds to one P and one Si", "HSE06": 0.0, "r²SCAN": 0.01, "PBEsol": 0.01}], "agreement": {"margin": 0.1, "all methods": {"on_each_member's_sign": {"agree": 0, "disagree": 0, "too_close_to_tell": 4}, "on_each_pair's_order": {"agree": 0, "disagree": 0, "too_close_to_tell": 6}}, "r²SCAN against HSE06": {"on_each_member's_sign": {"agree": 0, "disagree": 0, "too_close_to_tell": 4}, "on_each_pair's_order": {"agree": 0, "disagree": 0, "too_close_to_tell": 6}, "mean_difference": 0.0125, "mean_absolute_difference_as_percent_of_the_mean_size": null, "mean_absolute_difference_in_changes_between_members_as_percent_of_their_mean_size": null}, "PBEsol against HSE06": {"on_each_member's_sign": {"agree": 0, "disagree": 0, "too_close_to_tell": 4}, "on_each_pair's_order": {"agree": 0, "disagree": 0, "too_close_to_tell": 6}, "mean_difference": 0.0175, "mean_absolute_difference_as_percent_of_the_mean_size": null, "mean_absolute_difference_in_changes_between_members_as_percent_of_their_mean_size": null}}}, {"quantity": "the added atom's P 2p₃/₂ binding energy from the valence edge of the first layer, in eV, with the defect in charge 0", "methods_and_checks": [{"for": ["0%: a dangling bond on Si, backed by three O, with P in place of the Si (built at H127 and Si126), 4.3 Å into the amorphous SiO₂ from interface 2: P232, added, with bonds to three O"], "about": "XPS binding energies by ΔSCF in VASP 6.6.1, with plane waves to 420 eV and PAW potentials, in the screened hybrid HSE06, the meta-GGA r²SCAN and the GGA PBEsol, each self-consistent. A binding energy is the total energy with one core electron taken from one atom, less the ground state's, with the atoms held. The valence electrons relax about the hole. The hole is spherical and has no spin, and the other core electrons are frozen, so there are no multiplets, spin–orbit splittings, satellites or widths. The structures were relaxed beforehand in our DFT code's HSE06. The runs have the one k-point (¼, ¼, ¼). The electron leaves the cell, and the hole's periodic images are removed by this study's own solution of Komsa and Pasquarello's model, with the layers' calculated optical permittivities. That leaves a lone hole at its nearest interface, with the thick layer on each side going on for ever, and with any layer of under 8.5 Å between them as it is. No layer has free carriers. The defect has the lowest form that a search found near its site, from starts that were built by rule or proposed by learned potentials. It's named as it was built, and its bonds show what it became. Only a few of the added and near atoms have a hole. Most near ones were picked for a bond to an added atom or for the largest change of their potential in our DFT code, so they aren't typical. Each charge has the spin that a search for lower electronic states found in our DFT code, and keeps it with the hole. Of the charges that stayed at the defect, those given are up to three that HSE06 has lowest as the Fermi level crosses the gap of Si, with the one at its top, and the neutral one of a bare O vacancy. None under −4 was tried, and those over +4 only for some impurities and added protons. The defect's own images are removed by that model too, with static permittivities, and its cell is lined up with the clean stack at the far atoms. Each binding energy is calculated as a difference from the same line in a gas, and put on an absolute scale by the measured P 2p₃/₂ at 136.87 eV in PH₃ (as given in Perry, J. Am. Chem. Soc., 97, 4899, 1975, on an old scale that is probably about 0.2 eV low). A shift uses no measured value. The valence edge of Si is its bulk's, at the layer's middle in the clean stack, in each functional's own bands, and a crystal's includes spin–orbit coupling. Its distance from this cell's last filled level is our DFT code's, with r²SCAN's for PBEsol. A measurement from the Fermi level is higher by that level's height over the edge. Against measurements, this study's HSE06 values (r²SCAN's at metals) were off on average by 0.32 eV (28.4%) in 55 shifts of atoms at interfaces or defects (with the right sign in 50 of the 51 of 0.3 eV or more), 0.33 eV (12.1%) in 16 shifts between layers (with the right sign in 16 of the 16 of 0.3 eV or more) and 0.42 eV (42% of a typical shift of 1 eV) in 38 lines counted from another element's or from a metal's Fermi level. Our marks are 25% with nine right signs in ten for each of the first two groups, and 0.5 eV for the third. By those, the first misses. Without GeO₂'s values, whose miss led us to change Ge's PAW file, the first group was 0.29 eV (26.6%) off, and the first misses. 49 more measured values have no calculated one. A measured peak's assignment to a bonding is itself often inferred, and some were measured on another shell, as Ga's and Ge's 3d. As a test of the frozen core, HSE06's shifts between gas molecules were set against all-electron ΔSCF in PySCF: P 2p was, on average over 2 shifts, 0.44 eV (8%) too large. Each value is one atom's, in one small model, and atoms of one bonding differ by a few tenths of an eV in a glass. The core is frozen but for the hole."}, {"for": ["25%: a dangling bond on Si, backed by three O, with P in place of the Si (built at H127 and Si126), 4.3 Å into the amorphous SiO₂ from interface 2: P232, added, with bonds to three O"], "about": "XPS binding energies by ΔSCF in VASP 6.6.1, with plane waves to 420 eV and PAW potentials, in the screened hybrid HSE06, the meta-GGA r²SCAN and the GGA PBEsol, each self-consistent. A binding energy is the total energy with one core electron taken from one atom, less the ground state's, with the atoms held. The valence electrons relax about the hole. The hole is spherical and has no spin, and the other core electrons are frozen, so there are no multiplets, spin–orbit splittings, satellites or widths. The structures were relaxed beforehand in our DFT code's HSE06. The runs have the one k-point (¼, ¼, ¼). The electron leaves the cell, and the hole's periodic images are removed by this study's own solution of Komsa and Pasquarello's model, with the layers' calculated optical permittivities. That leaves a lone hole at its nearest interface, with the thick layer on each side going on for ever, and with any layer of under 8.5 Å between them as it is. No layer has free carriers. The defect has the lowest form that a search found near its site, from starts that were built by rule or proposed by learned potentials. It's named as it was built, and its bonds show what it became. Only a few of the added and near atoms have a hole. Most near ones were picked for a bond to an added atom or for the largest change of their potential in our DFT code, so they aren't typical. Each charge has the spin that a search for lower electronic states found in our DFT code, and keeps it with the hole. Of the charges that stayed at the defect, those given are up to three that HSE06 has lowest as the Fermi level crosses the gap of Si₀.₇₅Ge₀.₂₅, with the one at its top, and the neutral one of a bare O vacancy. None under −4 was tried, and those over +4 only for some impurities and added protons. The defect's own images are removed by that model too, with static permittivities, and its cell is lined up with the clean stack at the far atoms. Each binding energy is calculated as a difference from the same line in a gas, and put on an absolute scale by the measured P 2p₃/₂ at 136.87 eV in PH₃ (as given in Perry, J. Am. Chem. Soc., 97, 4899, 1975, on an old scale that is probably about 0.2 eV low). A shift uses no measured value. The valence edge of Si₀.₇₅Ge₀.₂₅ is its bulk's, at the layer's middle in the clean stack, in each functional's own bands, and a crystal's includes spin–orbit coupling. Its distance from this cell's last filled level is our DFT code's, with r²SCAN's for PBEsol. A measurement from the Fermi level is higher by that level's height over the edge. Against measurements, this study's HSE06 values (r²SCAN's at metals) were off on average by 0.32 eV (28.4%) in 55 shifts of atoms at interfaces or defects (with the right sign in 50 of the 51 of 0.3 eV or more), 0.33 eV (12.1%) in 16 shifts between layers (with the right sign in 16 of the 16 of 0.3 eV or more) and 0.42 eV (42% of a typical shift of 1 eV) in 38 lines counted from another element's or from a metal's Fermi level. Our marks are 25% with nine right signs in ten for each of the first two groups, and 0.5 eV for the third. By those, the first misses. Without GeO₂'s values, whose miss led us to change Ge's PAW file, the first group was 0.29 eV (26.6%) off, and the first misses. 49 more measured values have no calculated one. A measured peak's assignment to a bonding is itself often inferred, and some were measured on another shell, as Ga's and Ge's 3d. As a test of the frozen core, HSE06's shifts between gas molecules were set against all-electron ΔSCF in PySCF: P 2p was, on average over 2 shifts, 0.44 eV (8%) too large. Each value is one atom's, in one small model, and atoms of one bonding differ by a few tenths of an eV in a glass. The core is frozen but for the hole."}], "members": [{"member": "0%: a dangling bond on Si, backed by three O, with P in place of the Si (built at H127 and Si126), 4.3 Å into the amorphous SiO₂ from interface 2: P232, added, with bonds to three O", "HSE06": 132.71, "r²SCAN": 132.88, "PBEsol": 132.83}, {"member": "25%: a dangling bond on Si, backed by three O, with P in place of the Si (built at H127 and Si126), 4.3 Å into the amorphous SiO₂ from interface 2: P232, added, with bonds to three O", "HSE06": 132.97, "r²SCAN": 133.11, "PBEsol": 133.04}], "agreement": {"margin": 0.1, "all methods": {"on_each_member's_sign": {"agree": 2, "disagree": 0}, "on_each_pair's_order": {"agree": 1, "disagree": 0}}, "r²SCAN against HSE06": {"on_each_member's_sign": {"agree": 2, "disagree": 0}, "on_each_pair's_order": {"agree": 1, "disagree": 0}, "mean_difference": 0.155, "mean_absolute_difference_as_percent_of_the_mean_size": 0.1, "mean_absolute_difference_in_changes_between_members_as_percent_of_their_mean_size": 11.5}, "PBEsol against HSE06": {"on_each_member's_sign": {"agree": 2, "disagree": 0}, "on_each_pair's_order": {"agree": 1, "disagree": 0}, "mean_difference": 0.095, "mean_absolute_difference_as_percent_of_the_mean_size": 0.1, "mean_absolute_difference_in_changes_between_members_as_percent_of_their_mean_size": 19.2}}}]}